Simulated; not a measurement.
{"series": "A free film of tetragonal (P4₂/nmc) ZrO2 with (101) faces, 6 layers of cations thick, at its crystal's own lattice, with both faces ended alike, doped with 1 × (1 Al for Zr and 1 interstitial H) in the cell", "what_changes": "the ending", "about": "These values are gathered from the members' own records, and the series may have further members that aren't given here. A pair of members is compared in the methods that have both. The methods disagree on it if two put it in opposite orders, each by more than any stated margin, and it's otherwise too close to tell if one is within that margin. Signs are counted likewise. A percentage is null where the mean size is within the margin. Agreement between methods doesn't show that they're right.", "quantities": [{"quantity": "the segregation energy from the middle to the top layer, in eV for each atom of the first-named dopant", "methods_and_checks": ["Single points, in VASP unless another code is named, on r²SCAN+rVV10 structures that the learned potential PET-MAD searched, at 0 K with static nuclei. One-shot HSE06 is HSE06's energy and levels on r²SCAN+rVV10's orbitals, without self-consistency. Each member is in the lowest form that was found to keep its phase and its dopants' depth, and their sites in those needn't be alike. r²SCAN+rVV10's segregation energies, against 4 estimated from annealed surfaces (Y in ZrO2 and Al2O3, Ca in MgO and Mg in Al2O3): 143% off on average (our mark is 50%), and 3 are too large in size; 4 of 4 have the right sign. This missed our marks. Their trends across dopants, and the solution energies, are unchecked. A search with twice the effort, from another seed, found a lower form, by over 0.05 eV a cell, in 3 of 35 of the dopants' depths that keep their phase. The largest gain was 1.05 eV a cell, or 70% of their mean solution energy."], "members": [{"member": "bare", "note": "Its record lists doubts.", "r²SCAN+rVV10": -1.584, "r²SCAN": -1.592, "PBEsol": -1.466, "LDA": -1.435, "one-shot HSE06": -1.677}, {"member": "2 × (H2O taken up) on each face", "note": "Its record lists doubts.", "r²SCAN+rVV10": -1.566, "r²SCAN": -1.427, "PBEsol": -1.681, "LDA": -2.082, "one-shot HSE06": -1.485}], "agreement": {"margin": 0.03, "all methods": {"on_each_member's_sign": {"agree": 2, "disagree": 0}, "on_each_pair's_order": {"agree": 0, "disagree": 1}}, "r²SCAN against r²SCAN+rVV10": {"on_each_member's_sign": {"agree": 2, "disagree": 0}, "on_each_pair's_order": {"agree": 0, "disagree": 0, "too_close_to_tell": 1}, "mean_difference": 0.0655, "mean_absolute_difference_as_percent_of_the_mean_size": 4.7, "mean_absolute_difference_in_changes_between_members_as_percent_of_their_mean_size": null}, "PBEsol against r²SCAN+rVV10": {"on_each_member's_sign": {"agree": 2, "disagree": 0}, "on_each_pair's_order": {"agree": 0, "disagree": 0, "too_close_to_tell": 1}, "mean_difference": 0.0015, "mean_absolute_difference_as_percent_of_the_mean_size": 7.4, "mean_absolute_difference_in_changes_between_members_as_percent_of_their_mean_size": null}, "LDA against r²SCAN+rVV10": {"on_each_member's_sign": {"agree": 2, "disagree": 0}, "on_each_pair's_order": {"agree": 0, "disagree": 0, "too_close_to_tell": 1}, "mean_difference": -0.183, "mean_absolute_difference_as_percent_of_the_mean_size": 21.1, "mean_absolute_difference_in_changes_between_members_as_percent_of_their_mean_size": null}, "one-shot HSE06 against r²SCAN+rVV10": {"on_each_member's_sign": {"agree": 2, "disagree": 0}, "on_each_pair's_order": {"agree": 0, "disagree": 0, "too_close_to_tell": 1}, "mean_difference": -0.006, "mean_absolute_difference_as_percent_of_the_mean_size": 5.5, "mean_absolute_difference_in_changes_between_members_as_percent_of_their_mean_size": null}}}, {"quantity": "the segregation energy from the middle to the second layer, in eV for each atom of the first-named dopant", "methods_and_checks": ["Single points, in VASP unless another code is named, on r²SCAN+rVV10 structures that the learned potential PET-MAD searched, at 0 K with static nuclei. One-shot HSE06 is HSE06's energy and levels on r²SCAN+rVV10's orbitals, without self-consistency. Each member is in the lowest form that was found to keep its phase and its dopants' depth, and their sites in those needn't be alike. r²SCAN+rVV10's segregation energies, against 4 estimated from annealed surfaces (Y in ZrO2 and Al2O3, Ca in MgO and Mg in Al2O3): 143% off on average (our mark is 50%), and 3 are too large in size; 4 of 4 have the right sign. This missed our marks. Their trends across dopants, and the solution energies, are unchecked. A search with twice the effort, from another seed, found a lower form, by over 0.05 eV a cell, in 3 of 35 of the dopants' depths that keep their phase. The largest gain was 1.05 eV a cell, or 70% of their mean solution energy."], "members": [{"member": "bare", "note": "Its record lists doubts.", "r²SCAN+rVV10": -0.508, "r²SCAN": -0.549, "PBEsol": -0.492, "LDA": -0.369, "one-shot HSE06": -0.554}, {"member": "2 × (H2O taken up) on each face", "note": "Its record lists doubts.", "r²SCAN+rVV10": -0.61, "r²SCAN": -0.552, "PBEsol": -0.627, "LDA": -0.773, "one-shot HSE06": -0.581}], "agreement": {"margin": 0.03, "all methods": {"on_each_member's_sign": {"agree": 2, "disagree": 0}, "on_each_pair's_order": {"agree": 0, "disagree": 0, "too_close_to_tell": 1}}, "r²SCAN against r²SCAN+rVV10": {"on_each_member's_sign": {"agree": 2, "disagree": 0}, "on_each_pair's_order": {"agree": 0, "disagree": 0, "too_close_to_tell": 1}, "mean_difference": 0.0085, "mean_absolute_difference_as_percent_of_the_mean_size": 8.9, "mean_absolute_difference_in_changes_between_members_as_percent_of_their_mean_size": 97.1}, "PBEsol against r²SCAN+rVV10": {"on_each_member's_sign": {"agree": 2, "disagree": 0}, "on_each_pair's_order": {"agree": 1, "disagree": 0}, "mean_difference": -0.0005, "mean_absolute_difference_as_percent_of_the_mean_size": 3.0, "mean_absolute_difference_in_changes_between_members_as_percent_of_their_mean_size": 32.4}, "LDA against r²SCAN+rVV10": {"on_each_member's_sign": {"agree": 2, "disagree": 0}, "on_each_pair's_order": {"agree": 1, "disagree": 0}, "mean_difference": -0.012, "mean_absolute_difference_as_percent_of_the_mean_size": 27.0, "mean_absolute_difference_in_changes_between_members_as_percent_of_their_mean_size": 296.1}, "one-shot HSE06 against r²SCAN+rVV10": {"on_each_member's_sign": {"agree": 2, "disagree": 0}, "on_each_pair's_order": {"agree": 0, "disagree": 0, "too_close_to_tell": 1}, "mean_difference": -0.0085, "mean_absolute_difference_as_percent_of_the_mean_size": 6.7, "mean_absolute_difference_in_changes_between_members_as_percent_of_their_mean_size": 73.5}}}, {"quantity": "the segregation energy from the second to the top layer, in eV for each atom of the first-named dopant", "methods_and_checks": ["Single points, in VASP unless another code is named, on r²SCAN+rVV10 structures that the learned potential PET-MAD searched, at 0 K with static nuclei. One-shot HSE06 is HSE06's energy and levels on r²SCAN+rVV10's orbitals, without self-consistency. Each member is in the lowest form that was found to keep its phase and its dopants' depth, and their sites in those needn't be alike. r²SCAN+rVV10's segregation energies, against 4 estimated from annealed surfaces (Y in ZrO2 and Al2O3, Ca in MgO and Mg in Al2O3): 143% off on average (our mark is 50%), and 3 are too large in size; 4 of 4 have the right sign. This missed our marks. Their trends across dopants, and the solution energies, are unchecked. A search with twice the effort, from another seed, found a lower form, by over 0.05 eV a cell, in 3 of 35 of the dopants' depths that keep their phase. The largest gain was 1.05 eV a cell, or 70% of their mean solution energy."], "members": [{"member": "bare", "note": "Its record lists doubts.", "r²SCAN+rVV10": -1.077, "r²SCAN": -1.043, "PBEsol": -0.975, "LDA": -1.066, "one-shot HSE06": -1.123}, {"member": "2 × (H2O taken up) on each face", "note": "Its record lists doubts.", "r²SCAN+rVV10": -0.956, "r²SCAN": -0.875, "PBEsol": -1.054, "LDA": -1.309, "one-shot HSE06": -0.904}], "agreement": {"margin": 0.03, "all methods": {"on_each_member's_sign": {"agree": 2, "disagree": 0}, "on_each_pair's_order": {"agree": 0, "disagree": 1}}, "r²SCAN against r²SCAN+rVV10": {"on_each_member's_sign": {"agree": 2, "disagree": 0}, "on_each_pair's_order": {"agree": 1, "disagree": 0}, "mean_difference": 0.0575, "mean_absolute_difference_as_percent_of_the_mean_size": 5.7, "mean_absolute_difference_in_changes_between_members_as_percent_of_their_mean_size": 38.8}, "PBEsol against r²SCAN+rVV10": {"on_each_member's_sign": {"agree": 2, "disagree": 0}, "on_each_pair's_order": {"agree": 0, "disagree": 1}, "mean_difference": 0.002, "mean_absolute_difference_as_percent_of_the_mean_size": 9.8, "mean_absolute_difference_in_changes_between_members_as_percent_of_their_mean_size": 165.3}, "LDA against r²SCAN+rVV10": {"on_each_member's_sign": {"agree": 2, "disagree": 0}, "on_each_pair's_order": {"agree": 0, "disagree": 1}, "mean_difference": -0.171, "mean_absolute_difference_as_percent_of_the_mean_size": 17.9, "mean_absolute_difference_in_changes_between_members_as_percent_of_their_mean_size": 300.8}, "one-shot HSE06 against r²SCAN+rVV10": {"on_each_member's_sign": {"agree": 2, "disagree": 0}, "on_each_pair's_order": {"agree": 1, "disagree": 0}, "mean_difference": 0.003, "mean_absolute_difference_as_percent_of_the_mean_size": 4.8, "mean_absolute_difference_in_changes_between_members_as_percent_of_their_mean_size": 81.0}}}, {"quantity": "the solution energy in the middle, against the dopants' and the host's own compounds and free H2O at 0 K, in eV for each atom of the first-named dopant", "methods_and_checks": ["Single points, in VASP unless another code is named, on r²SCAN+rVV10 structures that the learned potential PET-MAD searched, at 0 K with static nuclei. One-shot HSE06 is HSE06's energy and levels on r²SCAN+rVV10's orbitals, without self-consistency. Each member is in the lowest form that was found to keep its phase and its dopants' depth, and their sites in those needn't be alike. r²SCAN+rVV10's segregation energies, against 4 estimated from annealed surfaces (Y in ZrO2 and Al2O3, Ca in MgO and Mg in Al2O3): 143% off on average (our mark is 50%), and 3 are too large in size; 4 of 4 have the right sign. This missed our marks. Their trends across dopants, and the solution energies, are unchecked. A search with twice the effort, from another seed, found a lower form, by over 0.05 eV a cell, in 3 of 35 of the dopants' depths that keep their phase. The largest gain was 1.05 eV a cell, or 70% of their mean solution energy."], "members": [{"member": "bare", "note": "Its record lists doubts.", "r²SCAN+rVV10": 1.27, "r²SCAN": 1.262, "PBEsol": 1.2, "LDA": 1.178, "one-shot HSE06": 1.372}, {"member": "2 × (H2O taken up) on each face", "note": "Its record lists doubts.", "r²SCAN+rVV10": 1.177, "r²SCAN": 1.124, "PBEsol": 1.088, "LDA": 1.139, "one-shot HSE06": 1.194}], "agreement": {"margin": 0.03, "all methods": {"on_each_member's_sign": {"agree": 2, "disagree": 0}, "on_each_pair's_order": {"agree": 1, "disagree": 0}}, "r²SCAN against r²SCAN+rVV10": {"on_each_member's_sign": {"agree": 2, "disagree": 0}, "on_each_pair's_order": {"agree": 1, "disagree": 0}, "mean_difference": -0.0305, "mean_absolute_difference_as_percent_of_the_mean_size": 2.5, "mean_absolute_difference_in_changes_between_members_as_percent_of_their_mean_size": 48.4}, "PBEsol against r²SCAN+rVV10": {"on_each_member's_sign": {"agree": 2, "disagree": 0}, "on_each_pair's_order": {"agree": 1, "disagree": 0}, "mean_difference": -0.0795, "mean_absolute_difference_as_percent_of_the_mean_size": 6.5, "mean_absolute_difference_in_changes_between_members_as_percent_of_their_mean_size": 20.4}, "LDA against r²SCAN+rVV10": {"on_each_member's_sign": {"agree": 2, "disagree": 0}, "on_each_pair's_order": {"agree": 1, "disagree": 0}, "mean_difference": -0.065, "mean_absolute_difference_as_percent_of_the_mean_size": 5.3, "mean_absolute_difference_in_changes_between_members_as_percent_of_their_mean_size": 58.1}, "one-shot HSE06 against r²SCAN+rVV10": {"on_each_member's_sign": {"agree": 2, "disagree": 0}, "on_each_pair's_order": {"agree": 1, "disagree": 0}, "mean_difference": 0.0595, "mean_absolute_difference_as_percent_of_the_mean_size": 4.9, "mean_absolute_difference_in_changes_between_members_as_percent_of_their_mean_size": 91.4}}}, {"quantity": "the solution energy in the top layer, against the dopants' and the host's own compounds and free H2O at 0 K, in eV for each atom of the first-named dopant", "methods_and_checks": ["Single points, in VASP unless another code is named, on r²SCAN+rVV10 structures that the learned potential PET-MAD searched, at 0 K with static nuclei. One-shot HSE06 is HSE06's energy and levels on r²SCAN+rVV10's orbitals, without self-consistency. Each member is in the lowest form that was found to keep its phase and its dopants' depth, and their sites in those needn't be alike. r²SCAN+rVV10's segregation energies, against 4 estimated from annealed surfaces (Y in ZrO2 and Al2O3, Ca in MgO and Mg in Al2O3): 143% off on average (our mark is 50%), and 3 are too large in size; 4 of 4 have the right sign. This missed our marks. Their trends across dopants, and the solution energies, are unchecked. A search with twice the effort, from another seed, found a lower form, by over 0.05 eV a cell, in 3 of 35 of the dopants' depths that keep their phase. The largest gain was 1.05 eV a cell, or 70% of their mean solution energy."], "members": [{"member": "bare", "note": "Its record lists doubts.", "r²SCAN+rVV10": -0.315, "r²SCAN": -0.33, "PBEsol": -0.266, "LDA": -0.256, "one-shot HSE06": -0.305}, {"member": "2 × (H2O taken up) on each face", "note": "Its record lists doubts.", "r²SCAN+rVV10": -0.39, "r²SCAN": -0.303, "PBEsol": -0.593, "LDA": -0.943, "one-shot HSE06": -0.291}], "agreement": {"margin": 0.03, "all methods": {"on_each_member's_sign": {"agree": 2, "disagree": 0}, "on_each_pair's_order": {"agree": 0, "disagree": 0, "too_close_to_tell": 1}}, "r²SCAN against r²SCAN+rVV10": {"on_each_member's_sign": {"agree": 2, "disagree": 0}, "on_each_pair's_order": {"agree": 0, "disagree": 0, "too_close_to_tell": 1}, "mean_difference": 0.036, "mean_absolute_difference_as_percent_of_the_mean_size": 14.5, "mean_absolute_difference_in_changes_between_members_as_percent_of_their_mean_size": 136.0}, "PBEsol against r²SCAN+rVV10": {"on_each_member's_sign": {"agree": 2, "disagree": 0}, "on_each_pair's_order": {"agree": 1, "disagree": 0}, "mean_difference": -0.077, "mean_absolute_difference_as_percent_of_the_mean_size": 35.7, "mean_absolute_difference_in_changes_between_members_as_percent_of_their_mean_size": 336.0}, "LDA against r²SCAN+rVV10": {"on_each_member's_sign": {"agree": 2, "disagree": 0}, "on_each_pair's_order": {"agree": 1, "disagree": 0}, "mean_difference": -0.247, "mean_absolute_difference_as_percent_of_the_mean_size": 86.8, "mean_absolute_difference_in_changes_between_members_as_percent_of_their_mean_size": 816.0}, "one-shot HSE06 against r²SCAN+rVV10": {"on_each_member's_sign": {"agree": 2, "disagree": 0}, "on_each_pair's_order": {"agree": 0, "disagree": 0, "too_close_to_tell": 1}, "mean_difference": 0.0545, "mean_absolute_difference_as_percent_of_the_mean_size": 15.5, "mean_absolute_difference_in_changes_between_members_as_percent_of_their_mean_size": 118.7}}}, {"quantity": "the change in the top's vacuum level over the bottom's, with the dopants in the top layer, in eV", "methods_and_checks": [{"for": ["bare"], "about": "Single points, in VASP unless another code is named, on r²SCAN+rVV10 structures that the learned potential PET-MAD searched, at 0 K with static nuclei. One-shot HSE06 is HSE06's energy and levels on r²SCAN+rVV10's orbitals, without self-consistency. Each member is in the lowest form that was found to keep its phase and its dopants' depth, and their sites in those needn't be alike. It hasn't been checked against measurements. A search with twice the effort, from another seed, found a lower form, by over 0.05 eV a cell, in 3 of 35 of the dopants' depths that keep their phase. The largest gain was 1.05 eV a cell, or 70% of their mean solution energy. A doped film often has several nearly tied forms, and which is lowest can change the vacuum's step by 1 eV, or as much as its whole size."}, {"for": ["2 × (H2O taken up) on each face"], "about": "Single points, in VASP unless another code is named, on r²SCAN+rVV10 structures that the learned potential PET-MAD searched, at 0 K with static nuclei. One-shot HSE06 is HSE06's energy and levels on r²SCAN+rVV10's orbitals, without self-consistency. Each member is in the lowest form that was found to keep its phase and its dopants' depth, and their sites in those needn't be alike. It hasn't been checked against measurements. A search with twice the effort, from another seed, found a lower form, by over 0.05 eV a cell, in 3 of 35 of the dopants' depths that keep their phase. The largest gain was 1.05 eV a cell, or 70% of their mean solution energy. With hydrogen on the faces, the levels depend on which of several nearly tied arrangements is lowest. In 33 of our first 94 watered films with several forms, those within 0.1 eV of each other differed by over 0.5 eV in the vacuum's step, and by up to 1.9 eV, or 30% of an ionisation energy. A doped film often has several nearly tied forms, and which is lowest can change the vacuum's step by 1 eV, or as much as its whole size."}], "members": [{"member": "bare", "note": "Its record lists doubts.", "r²SCAN+rVV10": -0.45, "r²SCAN": -0.45, "PBEsol": -0.46, "LDA": -0.48}, {"member": "2 × (H2O taken up) on each face", "note": "Its record lists doubts.", "r²SCAN+rVV10": 0.29, "r²SCAN": 0.29, "PBEsol": 0.28, "LDA": 0.3}], "agreement": {"margin": 0.05, "all methods": {"on_each_member's_sign": {"agree": 2, "disagree": 0}, "on_each_pair's_order": {"agree": 1, "disagree": 0}}, "r²SCAN against r²SCAN+rVV10": {"on_each_member's_sign": {"agree": 2, "disagree": 0}, "on_each_pair's_order": {"agree": 1, "disagree": 0}, "mean_difference": 0.0, "mean_absolute_difference_as_percent_of_the_mean_size": 0.0, "mean_absolute_difference_in_changes_between_members_as_percent_of_their_mean_size": 0.0}, "PBEsol against r²SCAN+rVV10": {"on_each_member's_sign": {"agree": 2, "disagree": 0}, "on_each_pair's_order": {"agree": 1, "disagree": 0}, "mean_difference": -0.01, "mean_absolute_difference_as_percent_of_the_mean_size": 2.7, "mean_absolute_difference_in_changes_between_members_as_percent_of_their_mean_size": 0.0}, "LDA against r²SCAN+rVV10": {"on_each_member's_sign": {"agree": 2, "disagree": 0}, "on_each_pair's_order": {"agree": 1, "disagree": 0}, "mean_difference": -0.01, "mean_absolute_difference_as_percent_of_the_mean_size": 5.4, "mean_absolute_difference_in_changes_between_members_as_percent_of_their_mean_size": 5.4}}}]}